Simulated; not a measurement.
{"formula": "PtGe", "space_group": "Pnma", "property": "surface energy and work function", "of": {"face": "(1 0 1)", "termination": "Ge, with Ge at 0.73 Å and 2 Pt at 0.87 Å beneath it as cut"}, "method": {"name": "r²SCAN on a slab", "program": "dft", "known_error": "In our r²SCAN tests, work functions were 0.2 eV too low on average and up to 0.7 (37 faces of 16 crystals), and five elements' mean surface energies within 21% of measurement; compounds' are untested."}, "notes": ["The surface stress is rough: in our test on one face of a metal, it went from 0.8 to 1.9 N/m with the mesh and the thickness.", "The cut breaks 19.2 Pt–Ge (2.53 to 2.65 Å) and 6.4 Pt–Pt (2.97 Å) bonds per nm², for the two new faces together.", "The slab is bare and stoichiometric. A learned potential (PET-OMat) chose its cut and starting positions, from which r²SCAN relaxed it. A reconstruction may have been missed, and no other thickness was tried.", "The values leave out spin–orbit coupling."], "structure": {"cell": {"a": 5.768, "b": 3.715, "c": 6.128}, "sites": [["Pt", "4c", 0.0031, 0.25, 0.1933], ["Ge", "4c", 0.3133, 0.25, 0.9128]], "relaxed_in": "r²SCAN", "starting_structure": "a measured one from the Crystallography Open Database", "slab": {"atoms": 24, "thickness_A": 12.6, "surface_cell": {"a": 3.71, "b": 8.42, "gamma": 90.0}}}, "values": {"surface_energy_J_per_m2": 1.16, "work_function_eV": 5.02, "tensile_surface_stress_averaged_over_directions_N_per_m": 3.3, "outer_atoms_move_out_from_slab_middle_A": {"Ge": -0.12}}, "ground_state": {"method": "r²SCAN", "program": "dft", "energy_above_hull_meV_per_atom": 0, "magnetic_order": "none"}, "run_times": {"this_property": ["The learned potential PET-OMat, screening and relaxations of candidate slabs, 3 runs (at most 112 atoms): from 38 s (1 face) to 3.0 min (14 faces) on 16 vCPUs, summing to 5.0 min.", "r²SCAN relaxation in a fixed cell, 3 runs (cell with vacuum): from 2.4 min (24 atoms, 50 k-points, 4 steps) to 23 min (48 atoms, 35 k-points, 6 steps) on 16 vCPUs (Intel Xeon), summing to 30 min.", "r²SCAN single point, 6 runs: from 28 s (8 atoms, 1,680 k-points) to 5.5 min (48 atoms, 80 k-points, cell with vacuum) on 16 vCPUs, summing to 10 min.", "Together these used 12 vCPU-hours.", "These runs were for 3 cuts of its faces together."]}}